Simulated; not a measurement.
{"formula": "RbVO3", "space_group": "Pbcm", "property": "effective masses", "method": {"name": "r²SCAN without spin–orbit coupling or phonons, as the bare bands' conductivity masses, averaged over each edge's carriers at 300 K", "program": "The DFT code and BoltzTraP2 26.3.1"}, "notes": ["A carrier's mass is the harmonic mean over directions.", "The distance to the next band is the least at one k-point, among the states within 0.1 eV of the edge.", "Coordinates of k are in the reciprocal axes of the conventional cell.", "The remaining notes are on the crystal's structure and ground state.", "In a chromate or an alkali metal's vanadate, the gap in r²SCAN can be too wide, as four were by 15 to 23% in our tests."], "caution": "Some of these results are doubtful; see the notes after them.", "values": {"electron_mass_mₑ": 6.3, "electron_masses_by_direction_mₑ": {"along c": 2.5, "along b": 21, "along a": 30}, "electron_density_of_states_mass_mₑ": 7.0, "effective_density_of_conduction_states_at_300_K_per_cm3": 4.7e+20, "conduction_bottom_at": "zone-boundary point k = (0.5, 0, 0)", "distance_to_the_next_conduction_band_eV": 0.0, "hole_mass_mₑ": 6.0, "hole_masses_by_direction_mₑ": {"along a": 2.6, "along c": 15, "along b": 22}, "hole_density_of_states_mass_mₑ": 11, "effective_density_of_valence_states_at_300_K_per_cm3": 9.1e+20, "valence_top_at": "near k = (0.5, 0, 0.37)", "distance_to_the_next_valence_band_eV": 0.0}, "structure": {"cell": {"a": 5.303, "b": 11.381, "c": 5.702}, "sites": [["Rb", "4d", 0.068, 0.1009, 0.25], ["V", "4d", 0.4666, 0.8346, 0.25], ["O", "4c", 0.4318, 0.25, 0], ["O", "4d", 0.1579, 0.8497, 0.25], ["O", "4d", 0.3975, 0.4633, 0.25]], "relaxed_in": "r²SCAN", "starting_structure": "a measured one from the Crystallography Open Database"}, "ground_state": {"method": "r²SCAN", "program": "dft", "energy_above_hull_meV_per_atom": 0, "magnetic_order": "none"}, "notes_on_the_results": {"notes": ["The remaining notes are on the crystal's structure and ground state.", "Learned potentials relaxed some other structures of this formula and put them higher, and DFT didn't calculate them, so one may still be lower."], "on_the_method": {"known_error": "We have no test on bands as narrow as its electrons' and holes', whose masses depend strongly on the functional, and whose real carriers often hop as small polarons."}}, "run_times": {"this_property": ["r²SCAN single point with band energies, 5 runs (20 atoms, 24 k-points): from 7 s (bands at 36 k-points) to 31 s (bands at 251 k-points) on 16 vCPUs (AMD EPYC), summing to 1.7 min.", "r²SCAN single point with band energies, 2 runs (20 atoms, 24 k-points): 9 s (bands at 1 k-point) and 15 s (bands at 21 k-points) on 4 vCPUs (AMD EPYC).", "BoltzTraP2, band interpolation and Boltzmann transport (20 atoms, 10 bands, 484 irreducible k-points): 13 s on 4 vCPUs (AMD EPYC).", "Together these used 29 vCPU-minutes."]}}